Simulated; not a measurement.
{"material": "amorphous Ta₀.₇La₀.₃O₂.₂ on 4H-SiC", "family": "amorphous insulators on GaN and silicon carbide", "design": {"channel": "4H-SiC", "host": "Ta", "guest": "La", "share": 0.3, "nitrogen": 0}, "what": "one cell of amorphous Ta₀.₇La₀.₃O₂.₂", "formula": "La9Ta21O66", "method": "Quenched from the melt with the learned potential PET-MAD, which also gave the vibrations, and relaxed with its cell in r²SCAN (our DFT code). The gap with vibrations is from one snapshot, so its difference from the gap at rest is noisy. A gap is at Γ. It passes over one filled level for every 20 anions, and up to as many empty ones that are spread over fewer than ten atoms. The optical permittivity is from r²SCAN in VASP.", "check_against_measurements": {"summary": "Barriers for holes were compared with 18 photoemission values from three groups, mostly of simple oxides on GaN. A change of insulator within one group's values was 0.63 eV off, against 1.03 eV for predicting no change, but among the metal oxides alone it was hardly better than predicting no change. Barriers for electrons failed the same check (1.6 eV off, no better than no change), and oxynitrides, the interface's own dipole and the other properties are unchecked.", "properties": {"barrier for holes": {"bar": "missed, with an error in a change of 0.63 eV, where 0.5 was allowed and predicting no change gives 1.03", "least_change_taken_as_resolved": "0.65 eV"}}, "failed": {"barrier for electrons": "an error in a change of 1.63 eV, against a bar of 0.50 and 1.60 for predicting no change"}}, "caveats": ["The hybrid's gaps of these glasses can miss those of real films by about 2 eV either way. Silica's is 9.9 eV against a measured 8.9 (Afanas'ev and Stesmans, 2000), and MgO's barriers on GaN are 2.3 eV for holes and 0.1 for electrons, against a measured 1.2 and 2.8 (Supardan and colleagues, 2019)."], "caution": "Some of these results are doubtful; see the notes after them.", "quench_ps": 13.8, "partly_crystallised": false, "density_g_cm3": 6.981, "optical_permittivity_zz": 3.92, "gap_ev": {"r2scan": 3.96, "hse06": 5.025, "dielectric_dependent_pbe0": 5.841, "dielectric_dependent_pbe0_with_vibrations": 5.725}, "cations": {"La": {"anions_around": 7.556, "median_bond_angstrom": 2.514}, "Ta": {"anions_around": 5.571, "median_bond_angstrom": 1.948}}, "largest_force_left_ev_angstrom": 0.038, "structure_from_learned_potential": {"lattice_angstrom": [[11.334, 0.0, 0.0], [0.0, 11.334, 0.0], [0.0, 0.0, 11.334]], "sites_fractional": [["La", 0.3725, 0.0416, 0.4661], ["O", 0.3024, 0.4588, 0.219], ["O", 0.2667, 0.5944, 0.0407], ["O", 0.4383, 0.835, 0.4082], ["Ta", 0.8329, 0.4487, 0.12], ["Ta", 0.6021, 0.1402, 0.8723], ["Ta", 0.0409, 0.1535, 0.2467], ["Ta", 0.3439, 0.7346, 0.0408], ["O", 0.8717, 0.2134, 0.6347], ["O", 0.1962, 0.0364, 0.8728], ["O", 0.3166, 0.0416, 0.086], ["Ta", 0.3214, 0.4208, 0.0578], ["O", 0.0365, 0.5912, 0.5289], ["O", 0.1804, 0.574, 0.7437], ["O", 0.8149, 0.5871, 0.4084], ["Ta", 0.0263, 0.2391, 0.6632], ["Ta", 0.5156, 0.2956, 0.6373], ["O", 0.6673, 0.7574, 0.4551], ["La", 0.4533, 0.3676, 0.327], ["O", 0.6249, 0.6281, 0.8649], ["O", 0.2108, 0.6914, 0.3856], ["O", 0.7092, 0.5748, 0.1717], ["O", 0.9508, 0.64, 0.7487], ["O", 0.9872, 0.3796, 0.7853], ["O", 0.3768, 0.2937, 0.738], ["La", 0.0894, 0.7864, 0.8159], ["O", 0.9084, 0.8889, 0.7825], ["O", 0.5937, 0.0085, 0.462], ["Ta", 0.7278, 0.149, 0.1644], ["La", 0.8764, 0.8702, 0.1736], ["La", 0.7782, 0.1181, 0.4765], ["O", 0.4084, 0.2815, 0.1066], ["O", 0.8785, 0.9513, 0.5451], ["O", 0.9522, 0.4814, 0.2207], ["La", 0.7487, 0.4608, 0.8044], ["La", 0.4069, 0.5742, 0.7758], ["O", 0.5873, 0.1905, 0.2591], ["Ta", 0.3039, 0.1434, 0.7877], ["O", 0.6392, 0.4616, 0.3766], ["O", 0.0834, 0.1614, 0.0561], ["Ta", 0.3692, 0.6572, 0.4424], ["O", 0.3304, 0.0513, 0.6626], ["O", 0.0977, 0.988, 0.1993], ["O", 0.4321, 0.1185, 0.8906], ["O", 0.3674, 0.7462, 0.8782], ["O", 0.7255, 0.325, 0.1404], ["Ta", 0.6693, 0.6332, 0.3343], ["O", 0.4984, 0.6228, 0.3353], ["O", 0.9568, 0.1458, 0.8468], ["O", 0.7476, 0.0217, 0.2769], ["O", 0.7125, 0.0219, 0.8453], ["O", 0.3275, 0.4975, 0.4515], ["Ta", 0.0488, 0.2777, 0.9333], ["O", 0.6849, 0.7851, 0.2421], ["Ta", 0.8777, 0.0046, 0.8904], ["Ta", 0.0426, 0.5192, 0.6775], ["O", 0.4375, 0.4673, 0.9553], ["O", 0.5106, 0.7115, 0.0717], ["O", 0.1555, 0.2399, 0.7905], ["O", 0.4008, 0.682, 0.5961], ["O", 0.4325, 0.2579, 0.502], ["O", 0.0767, 0.3673, 0.5711], ["O", 0.1279, 0.2785, 0.2937], ["O", 0.8345, 0.4893, 0.6203], ["O", 0.673, 0.2834, 0.8774], ["Ta", 0.1675, 0.9932, 0.0322], ["O", 0.5597, 0.4487, 0.6879], ["Ta", 0.0446, 0.9584, 0.5093], ["La", 0.116, 0.4763, 0.3624], ["Ta", 0.1531, 0.8192, 0.2882], ["O", 0.1814, 0.3672, 0.9827], ["Ta", 0.7724, 0.4218, 0.4798], ["O", 0.0482, 0.7507, 0.1859], ["O", 0.9866, 0.0872, 0.3873], ["O", 0.8144, 0.0453, 0.0529], ["Ta", 0.5851, 0.8881, 0.3519], ["O", 0.669, 0.302, 0.5414], ["O", 0.5043, 0.9693, 0.2276], ["Ta", 0.4464, 0.1196, 0.1665], ["O", 0.0955, 0.1033, 0.5955], ["O", 0.8916, 0.2007, 0.2045], ["O", 0.0003, 0.93, 0.9867], ["O", 0.8026, 0.5499, 0.9846], ["O", 0.8717, 0.323, 0.4093], ["O", 0.5719, 0.1527, 0.7017], ["La", 0.8768, 0.7355, 0.5581], ["O", 0.2023, 0.8359, 0.9958], ["O", 0.9967, 0.8363, 0.3885], ["Ta", 0.6681, 0.6714, 0.0167], ["O", 0.2933, 0.8091, 0.1943], ["O", 0.193, 0.947, 0.412], ["O", 0.3592, 0.1592, 0.2984], ["O", 0.0808, 0.8413, 0.6199], ["O", 0.764, 0.7987, 0.0072], ["O", 0.5965, 0.1182, 0.0487], ["O", 0.9257, 0.3558, 0.0066]]}, "structure_after_r2scan": {"lattice_angstrom": [[11.01, -0.201, 0.244], [-0.201, 11.159, -0.144], [0.244, -0.144, 11.833]], "sites_fractional": [["La", 0.3636, 0.0445, 0.494], ["O", 0.297, 0.4693, 0.205], ["O", 0.265, 0.5777, 0.0119], ["O", 0.4319, 0.8304, 0.4039], ["Ta", 0.8446, 0.4457, 0.0908], ["Ta", 0.6046, 0.1639, 0.8923], ["Ta", 0.0388, 0.1536, 0.2587], ["Ta", 0.3404, 0.7253, 0.0292], ["O", 0.89, 0.1991, 0.623], ["O", 0.1792, 0.0764, 0.9093], ["O", 0.3137, 0.0407, 0.0931], ["Ta", 0.3296, 0.4046, 0.0574], ["O", 0.0301, 0.5982, 0.5171], ["O", 0.1875, 0.5973, 0.7346], ["O", 0.8188, 0.5927, 0.3815], ["Ta", 0.0441, 0.2523, 0.6398], ["Ta", 0.5227, 0.2987, 0.6401], ["O", 0.6721, 0.7632, 0.4249], ["La", 0.4294, 0.3644, 0.3312], ["O", 0.6287, 0.6294, 0.8728], ["O", 0.2127, 0.6949, 0.3812], ["O", 0.7044, 0.5582, 0.1534], ["O", 0.9461, 0.6372, 0.7297], ["O", 0.9695, 0.3988, 0.7312], ["O", 0.3659, 0.3185, 0.7362], ["La", 0.0857, 0.7889, 0.8057], ["O", 0.8958, 0.8732, 0.7939], ["O", 0.5817, 0.0095, 0.4632], ["Ta", 0.7257, 0.1466, 0.1764], ["La", 0.8769, 0.8632, 0.1866], ["La", 0.7804, 0.1164, 0.473], ["O", 0.4107, 0.2788, 0.134], ["O", 0.8755, 0.9526, 0.5527], ["O", 0.9542, 0.4772, 0.1948], ["La", 0.7683, 0.4796, 0.7898], ["La", 0.4069, 0.5647, 0.7831], ["O", 0.5896, 0.1895, 0.2695], ["Ta", 0.3, 0.177, 0.8085], ["O", 0.6447, 0.446, 0.355], ["O", 0.0646, 0.1533, 0.0855], ["Ta", 0.3689, 0.6578, 0.4455], ["O", 0.3297, 0.0679, 0.6985], ["O", 0.0923, 0.9814, 0.2071], ["O", 0.4285, 0.1627, 0.9064], ["O", 0.391, 0.7425, 0.8791], ["O", 0.7496, 0.3077, 0.1205], ["Ta", 0.6701, 0.6236, 0.3112], ["O", 0.498, 0.6078, 0.3413], ["O", 0.9326, 0.1179, 0.8896], ["O", 0.7408, 0.0008, 0.2927], ["O", 0.6967, 0.0261, 0.8654], ["O", 0.3067, 0.497, 0.439], ["Ta", 0.0502, 0.2304, 0.9431], ["O", 0.6781, 0.7697, 0.219], ["Ta", 0.845, 0.9639, 0.9161], ["Ta", 0.0586, 0.5296, 0.6563], ["O", 0.4546, 0.4504, 0.9618], ["O", 0.5051, 0.7002, 0.0704], ["O", 0.125, 0.2375, 0.7831], ["O", 0.4039, 0.6651, 0.5931], ["O", 0.432, 0.257, 0.5138], ["O", 0.1141, 0.3828, 0.5589], ["O", 0.1362, 0.2796, 0.2965], ["O", 0.7791, 0.5339, 0.595], ["O", 0.6951, 0.3019, 0.8903], ["Ta", 0.1597, 0.9826, 0.0434], ["O", 0.5664, 0.4517, 0.6943], ["Ta", 0.0459, 0.963, 0.512], ["La", 0.1015, 0.4859, 0.3492], ["Ta", 0.1552, 0.8178, 0.291], ["O", 0.2159, 0.3123, 0.9676], ["Ta", 0.7694, 0.4348, 0.4656], ["O", 0.0401, 0.7375, 0.2046], ["O", 0.9915, 0.086, 0.3975], ["O", 0.8062, 0.0319, 0.079], ["Ta", 0.5888, 0.8924, 0.3463], ["O", 0.675, 0.3042, 0.5376], ["O", 0.5105, 0.9612, 0.2198], ["Ta", 0.4416, 0.1097, 0.1794], ["O", 0.1253, 0.1143, 0.5753], ["O", 0.8773, 0.1976, 0.25], ["O", 0.9955, 0.9154, 0.9979], ["O", 0.8186, 0.5629, 0.9744], ["O", 0.9063, 0.3579, 0.4269], ["O", 0.5766, 0.1735, 0.7234], ["La", 0.8649, 0.7331, 0.5469], ["O", 0.2114, 0.8386, 0.975], ["O", 0.9957, 0.8367, 0.397], ["Ta", 0.6699, 0.6708, 0.0167], ["O", 0.2811, 0.8081, 0.1754], ["O", 0.197, 0.9459, 0.4096], ["O", 0.3572, 0.1408, 0.3149], ["O", 0.0891, 0.8576, 0.6234], ["O", 0.7633, 0.8128, 0.9981], ["O", 0.5926, 0.1297, 0.0579], ["O", 0.9549, 0.3598, 0.9819]]}, "notes_on_the_results": {"known_limit": "Against 12 measured cases on GaN and SiC, ten of this method's conduction edges were within about 0.8 eV, as often high as low. MgO's was about 3 eV too low, and that of an oxide of Al and Ti 1.5 eV too high. So a change in the barrier for electrons between insulators was no better than predicting none. "}, "run_times": ["r²SCAN and HSE06 on the channel's crystal in our DFT code (8 atoms): 8 s on 16 vCPUs (Intel Xeon).", "melt, quench and vibrations of the glass with PET-MAD, 6 runs (96 atoms): 793 to 2,011 s each on 4 vCPUs (AMD EPYC, Intel Xeon).", "r²SCAN relaxation of the glass in our DFT code, 6 runs (96 atoms): 142 to 574 s each on 16 vCPUs (AMD EPYC, Intel Xeon).", "levels of the glass in our DFT code, once with HSE06 and twice with dielectric-dependent PBE0, 6 runs (96 atoms): 222 to 411 s each on 16 vCPUs (AMD EPYC, Intel Xeon).", "melt and quench of the insulator on the channel with PET-MAD, 10 runs (276 atoms): 872 to 1,686 s each on 16 vCPUs (AMD EPYC, Intel Xeon).", "r²SCAN relaxation of the stack in our DFT code, 10 runs (372 atoms): 216 to 773 s each on 16 vCPUs (AMD EPYC, Intel Xeon)."]}